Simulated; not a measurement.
{"formula": "CoF2", "space_group": "Pa-3", "property": "Bader charges", "method": {"name": "r²SCAN+U (U = 2.3 eV on Co), with Bader's analysis of the density", "program": "our DFT code", "known_error": "In our tests on over 100 crystals, our DFT code's and VASP's mean charges of an element differed by 0.01 e in the median, and by about 0.3 e at most, in perchlorates, where our DFT code's match a calculation with all the electrons."}, "notes": ["A Bader charge is not an oxidation state: in a salt it's usually smaller, and in an alloy it also counts how the atoms share the space.", "Our own script averages the atoms' charges, and gives any maximum of the density on a bond between two like atoms of a non-metal or metalloid to those atoms.", "The remaining notes are on the crystal's structure and ground state.", "In our tests on five chlorides and bromides, the gap in r²SCAN with a U was up to 1.5 eV too narrow. We have tested no fluoride, whose gap may be several eV too narrow.", "r²SCAN+U can choose the wrong magnetic order, or give one to a crystal that really has none."], "caution": "The crystal's structure or ground state is in some doubt; see the notes after the results.", "structure": {"cell": {"a": 5.052}, "sites": [["Co", "4a", 0, 0, 0], ["F", "8c", 0.3342, 0.3342, 0.3342]], "relaxed_in": "r²SCAN+U (U = 2.3 eV on Co)", "starting_structure": "a calculated one from the Materials Cloud three-dimensional crystals database, as copied in the data set Massive Atomic Diversity"}, "values": {"mean_charges_e": {"Co": 1.56, "F": -0.78}, "mean_basin_volumes_Å3": {"Co": 9.2, "F": 11.5}}, "ground_state": {"method": "r²SCAN+U", "program": "our DFT code", "energy_above_hull_meV_per_atom": 25, "magnetic_order": "antiferromagnetic"}, "notes_on_the_results": {"notes": ["The remaining notes are on the crystal's structure and ground state.", "The crystal lies 25 meV per atom above another structure of this formula, a measured one (COD 2103614) in space group P4_2/mnm."]}, "run_times": {"this_property": ["Our DFT code, r²SCAN+U single point with Bader charges (12 atoms, 432 k-points, spin-polarised): 40 s on 16 vCPUs (AMD EPYC)."]}}